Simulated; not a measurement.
{"formula": "ScHfNi2Sn2", "space_group": "P3m1", "property": "plasma frequency and Fermi velocity", "method": {"name": "r²SCAN", "program": "The DFT code and BoltzTraP2 26.3.1", "known_error": "In our tests on 28 metals, its plasma frequencies missed the measured ones by 13% in the median and were mostly too high, most of all in the magnets Fe and FeSn, at 1.7 and 2.6 times the measured."}, "notes": ["BoltzTraP2 interpolated the bands from 606 irreducible k-points. The sums over the Fermi surface are at 300 K, without spin–orbit coupling. The plasma frequency is Drude's, unscreened. All electrons are taken to have one mean free path λ, which isn't calculated. Correlations that make electrons heavier are left out."], "values": {"plasma_frequency_eV": 2.54, "rms_fermi_velocity_1e5_m_per_s": 2.65, "resistivity_times_mean_free_path_1e-16_ohm_m2": 22.4, "lowest_plasma_frequency_eV": 2.32, "highest_plasma_frequency_eV": 2.64, "resistivity_times_mean_free_path_along_best_axis_1e-16_ohm_m2": 20.9, "resistivity_times_mean_free_path_along_worst_axis_1e-16_ohm_m2": 26.2}, "structure": {"cell": {"a": 4.287, "c": 6.85}, "sites": [["Sc", "1a", 0, 0, 0], ["Hf", "1a", 0, 0, 0.4997], ["Ni", "1b", "1/3", "2/3", 0.1632], ["Ni", "1c", "2/3", "1/3", 0.6481], ["Sn", "1b", "1/3", "2/3", 0.7658], ["Sn", "1c", "2/3", "1/3", 0.2617]], "relaxed_in": "r²SCAN", "starting_structure": "a calculated one from the Open Quantum Materials Database"}, "ground_state": {"method": "r²SCAN", "program": "dft", "energy_above_hull_meV_per_atom": 72, "magnetic_order": "none"}, "notes_on_the_results": {"notes": ["The plasma frequency is 2.64 eV in the ab plane and 2.32 along c, with a root mean square of 2.54. On their own k-mesh, these sums have 0.64 states per eV and atom at the Fermi level.", "The resistivity times λ is 20.9 × 10⁻¹⁶ Ω m² in the ab plane and 26.2 along c, with a harmonic mean of 22.4."]}, "run_times": {"this_property": ["r²SCAN single point with band energies, 2 runs (6 atoms, 450 k-points): 19 s (bands at 94 k-points) and 27 s (bands at 238 k-points) on 4 vCPUs (AMD EPYC).", "r²SCAN single point with band energies, 3 runs (6 atoms, 450 k-points): from 13 s to 22 s (both of those: bands at 320 k-points) on 16 vCPUs, summing to 48 s.", "BoltzTraP2, band interpolation and Boltzmann transport, 3 runs (6 atoms, 5 bands): from 3 s (94 irreducible k-points) to 5 s (606 irreducible k-points) on 4 vCPUs (Intel Xeon), summing to 12 s.", "Together these used 17 vCPU-minutes."]}}